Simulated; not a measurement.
{"formula": "C8H12O6P2", "space_group": "P2_1/c", "property": "effective masses", "method": {"name": "r²SCAN+rVV10 without spin–orbit coupling or phonons, as the bare bands' conductivity masses, averaged over each edge's carriers at 300 K", "program": "The DFT code and BoltzTraP2 26.3.1"}, "notes": ["A carrier's mass is the harmonic mean over directions.", "The distance to the next band is the least at one k-point, among the states within 0.1 eV of the edge.", "Values are capped at 50 mₑ. A heavier mass is only rough, and the interpolation's noise can make it far too light.", "Coordinates of k are in the reciprocal axes of the conventional cell.", "The remaining notes are on the crystal's structure and ground state.", "In a crystal of molecules, the gap in r²SCAN+rVV10 was typically 35 to 45% narrower than by G₀W₀ in our tests."], "structure": {"cell": {"a": 8.469, "b": 7.557, "c": 9.314, "beta": 119.47}, "sites": [["C", "4e", 0.0803, 0.1346, 0.1147], ["C", "4e", 0.0838, 0.5635, 0.412], ["C", "4e", 0.1633, 0.0719, 0.0279], ["C", "4e", 0.1759, 0.6337, 0.3206], ["H", "4e", 0.0822, 0.7075, 0.2102], ["H", "4e", 0.145, 0.2385, 0.2054], ["H", "4e", 0.2353, 0.5275, 0.283], ["H", "4e", 0.2913, 0.1285, 0.051], ["H", "4e", 0.3656, 0.0318, 0.5479], ["H", "4e", 0.4679, 0.6755, 0.6996], ["P", "4e", 0.3613, 0.7231, 0.9466], ["O", "4e", 0.2753, 0.5668, -0.0049], ["O", "4e", 0.4649, 0.6637, 0.8623], ["O", "4e", 0.4973, 0.6763, 0.607]], "relaxed_in": "r²SCAN+rVV10", "starting_structure": "a measured one from the Crystallography Open Database"}, "values": {"electron_mass_mₑ": 4.1, "electron_masses_by_direction_mₑ": {"at 15° from a": 2.2, "along b": 7.0, "at 15° from the normal to the ab plane": 7.6}, "electron_density_of_states_mass_mₑ": 4.8, "effective_density_of_conduction_states_at_300_K_per_cm3": 2.6e+20, "conduction_bottom_at": "Γ", "distance_to_the_next_conduction_band_eV": 0.0, "hole_mass_mₑ": 17, "hole_masses_by_direction_mₑ": {"at 4° from a": 11, "along b": 14, "at 4° from the normal to the ab plane": "over 50"}, "hole_density_of_states_mass_mₑ": 21, "effective_density_of_valence_states_at_300_K_per_cm3": 2.5e+21, "valence_top_at": "zone-boundary point k = (0.5, 0, 0)", "distance_to_the_next_valence_band_eV": 0.0}, "ground_state": {"method": "r²SCAN+rVV10", "program": "dft", "energy_above_hull_meV_per_atom": 65, "magnetic_order": "none"}, "notes_on_the_results": {"notes": ["Holes, whose edge lies at the zone-boundary point k = (0.5, 0, 0): 10.7 mₑ at 4° from a, 14.0 along b and 82 at 4° from the normal to the ab plane, with a harmonic mean of 16.9. Their density-of-states mass, with all bands and valleys, is 21.5 mₑ. At the edge's own wavevector, the next band lies 0.01 eV lower. Among the states within 0.1 eV of the edge, that vertical distance falls to zero."], "on_the_method": {"known_error": "We have no test on crystals of molecules or on bands as narrow as its electrons' and holes', whose masses depend strongly on the functional, and whose real carriers often hop as small polarons."}}, "run_times": {"this_property": ["r²SCAN+rVV10 single point with band energies, 4 runs (56 atoms, 3×3×3 k-mesh): from 15 s (bands at 39 k-points) to 52 s (bands at 320 k-points) on 16 vCPUs (AMD EPYC), summing to 2.5 min.", "BoltzTraP2, band interpolation and Boltzmann transport (56 atoms, 8 bands, 275 irreducible k-points): 3 s on 4 vCPUs (AMD EPYC).", "Together these used 41 vCPU-minutes."]}}